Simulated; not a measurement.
{"formula": "Sr2Au2Zn", "space_group": "Immm", "property": "plasma frequency and Fermi velocity", "method": {"name": "r²SCAN", "program": "The DFT code and BoltzTraP2 26.3.1", "known_error": "In our tests on 28 metals, its plasma frequencies missed the measured ones by 13% in the median and were mostly too high, most of all in the magnets Fe and FeSn, at 1.7 and 2.6 times the measured."}, "notes": ["BoltzTraP2 interpolated the bands from 677 irreducible k-points. The sums over the Fermi surface are at 300 K, without spin–orbit coupling. The plasma frequency is Drude's, unscreened. All electrons are taken to have one mean free path λ, which isn't calculated. Correlations that make electrons heavier are left out."], "values": {"plasma_frequency_eV": 4.23, "rms_fermi_velocity_1e5_m_per_s": 7.15, "resistivity_times_mean_free_path_1e-16_ohm_m2": 20.7, "lowest_plasma_frequency_eV": 3.6, "highest_plasma_frequency_eV": 4.54, "resistivity_times_mean_free_path_along_best_axis_1e-16_ohm_m2": 18.7, "resistivity_times_mean_free_path_along_worst_axis_1e-16_ohm_m2": 25.4}, "structure": {"cell": {"a": 4.276, "b": 6.604, "c": 9.284}, "sites": [["Sr", "4i", 0, 0, 0.3023], ["Au", "4g", 0, 0.2492, 0], ["Zn", "2b", 0, 0.5, 0.5]], "relaxed_in": "r²SCAN", "starting_structure": "a calculated one from the Alexandria database"}, "ground_state": {"method": "r²SCAN", "program": "dft", "energy_above_hull_meV_per_atom": 55, "magnetic_order": "none"}, "notes_on_the_results": {"notes": ["The plasma frequency is 4.54 eV along b, 4.50 along a and 3.60 along c, with a root mean square of 4.23. On their own k-mesh, these sums have 0.35 states per eV and atom at the Fermi level.", "The resistivity times λ is 18.7 × 10⁻¹⁶ Ω m² along b, 19.2 along a and 25.4 along c, with a harmonic mean of 20.7.", "The remaining notes are on the crystal's structure and ground state.", "Another structure of this formula, one from Alexandria in space group C2/m, lies 40 meV per atom below the crystal."]}, "run_times": {"this_property": ["r²SCAN single point with band energies, 2 runs (5 atoms, 360 k-points): 22 s (bands at 102 k-points) and 56 s (bands at 268 k-points) on 4 vCPUs (Intel Xeon).", "r²SCAN single point with band energies, 3 runs (5 atoms, 360 k-points): from 7 s (bands at 677 k-points) to 12 s (bands at 320 k-points) on 16 vCPUs, summing to 26 s.", "BoltzTraP2, band interpolation and Boltzmann transport, 3 runs (5 atoms, 4 bands): from 7 s (102 irreducible k-points) to 10 s (677 irreducible k-points) on 4 vCPUs (Intel Xeon), summing to 25 s.", "Together these used 14 vCPU-minutes."]}}